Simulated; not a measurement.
{"formula": "C10H6CrO5", "space_group": "P-1", "property": "refractive index and optical absorption", "method": {"name": "r²SCAN+rVV10 by independent particles, moved to HSE06's gap, without excitons, local fields, phonons or spin–orbit coupling", "program": "dft", "known_error": "In our tests on three crystals of molecules or rare-gas atoms the refractive index was 6 to 9% too high, partly because their relaxed cells are denser than the measured ones."}, "notes": ["The onsets rest on HSE06's gap, which is too narrow in such crystals, and leave out excitons, which lower a real edge and so take back much of that error, or reverse it. In our two tests, that gap lay 0.3 and 0.4 eV above the measured edge of absorption.", "Coordinates of k are in the reciprocal axes of the conventional cell.", "The remaining notes are on the crystal's structure and ground state.", "In a crystal of molecules, the gap in r²SCAN+rVV10 was typically 35 to 45% narrower than by G₀W₀ in our tests."], "values": {"refractive_index_at_long_wavelengths": 1.91, "electronic_permittivity": 3.64, "refractive_index_at_589_nm": 1.99, "refractive_index_at_589_nm_by_polarisation": {"at 49° from c": 1.92, "at 34° from a": 1.96, "at 40° from b": 2.09}, "birefringence_at_long_wavelengths": 0.094, "birefringence_at_589_nm": 0.17, "abbe_number": 13, "onset_of_direct_absorption_at_1_per_μm_eV": 3.39, "onset_above_band_gap_eV": 0.02, "onset_of_direct_absorption_at_10_per_μm_eV": 3.51, "direct_absorption_at_589_nm_per_μm": 0, "efficiency_of_an_ideal_solar_cell_0.5_μm_thick_by_direct_absorption_percent": 1.7}, "structure": {"cell": {"a": 6.769, "b": 7.047, "c": 10.947, "alpha": 88.81, "beta": 82.64, "gamma": 64.46}, "sites": [["Cr", "2i", 0.1973, 0.1296, 0.2135], ["H", "2i", 0.0814, 0.4103, 0.7881], ["H", "2i", 0.1566, 0.1274, 0.487], ["H", "2i", 0.3034, 0.4801, 0.1101], ["H", "2i", 0.3851, 0.811, 0.8068], ["H", "2i", 0.4827, 0.62, 0.4223], ["H", "2i", 0.4564, 0.989, 0.6185], ["C", "2i", 0.0135, 0.3728, 0.3593], ["C", "2i", 0.0334, 0.9896, 0.2663], ["C", "2i", 0.0549, 0.4709, 0.2518], ["C", "2i", 0.0731, 0.1845, 0.0708], ["C", "2i", 0.1926, 0.2066, 0.4076], ["C", "2i", 0.2139, 0.5735, 0.5814], ["C", "2i", 0.2738, 0.4084, 0.1943], ["C", "2i", 0.4084, 0.1433, 0.3489], ["C", "2i", 0.4124, 0.8828, 0.1404], ["C", "2i", 0.4489, 0.2439, 0.2413], ["O", "2i", 0.0069, 0.7779, 0.0194], ["O", "2i", 0.0782, 0.0915, 0.6973], ["O", "2i", 0.25, 0.6775, 0.4969], ["O", "2i", 0.3674, 0.4088, 0.625], ["O", "2i", 0.4558, 0.2762, 0.904]], "relaxed_in": "r²SCAN+rVV10", "starting_structure": "a measured one from the Crystallography Open Database"}, "ground_state": {"method": "r²SCAN+rVV10", "program": "dft", "energy_above_hull_meV_per_atom": 338, "magnetic_order": "none"}, "notes_on_the_results": {"notes": ["Every transition is moved up by 0.85 eV, which makes the least direct gap 3.39 eV, as in HSE06. The band gap in HSE06 is 3.37 eV, and without phonons nothing is absorbed between the two.", "The transition across r²SCAN+rVV10's least direct gap, at a point near k = (0.32, −0.31, 0.58), is weak: its Kane energy 2|p|²/m is 0.04 eV, as a mean over polarisations. That is summed over the 2 transitions within about 0.03 eV of the lowest. The first transition at that point whose mean Kane energy is 1 eV or more lies 2.50 eV higher.", "The polarisations' onsets lie close together: their spread, from where one reaches 1 per μm to where all do, is 0.07 eV.", "Up to 10 eV, the mean ε₂, smoothed by 0.1 eV, has 7 peaks, of which the lowest in energy and the most prominent are 3.1 at 3.6 eV, 3.6 at 4.5 eV, 6.1 at 6.3 eV and 3.1 at 7.4 eV.", "The remaining notes are on the crystal's structure and ground state.", "Its volume ends 7% smaller than in the measured structure from which it began. The calculation leaves out thermal and zero-point expansion."]}, "run_times": {"this_property": ["HSE06 single point with band energies (44 atoms, 24 k-points, bands at 8 k-points): 41 s on 32 vCPUs (Intel Xeon).", "r²SCAN+rVV10 single point with independent-particle optics (44 atoms, 40 k-points, 211 bands, k·p interpolation between the k-points): 49 s on 16 vCPUs (AMD EPYC).", "r²SCAN+rVV10 single point with independent-particle optics (44 atoms, 40 k-points, 1 k-point for the optics, 73 empty bands): 41 s on 16 vCPUs (AMD EPYC).", "Together these used 46 vCPU-minutes."]}}